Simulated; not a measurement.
{"formula": "Mn3O2F4", "space_group": "C2", "property": "orbital make-up of the electronic states", "method": {"name": "r²SCAN+U (U = 1.7 eV on Mn), with Löwdin's projections of the states", "program": "our DFT code", "known_error": "In our tests on eleven compounds of Cr to Ni, VASP's U, which acts on other orbitals than our DFT code's, gave the d states 1 to 9 points more of the valence edge, in one made the lowest empty state another band's, and moved the d states' centre up by up to 0.4 eV and the anion's p down by up to 0.6 in the five where those were compared, while another choice of orbitals often changes a share by 10 to 60% of itself."}, "notes": ["Our DFT code projects the states on free atoms' orbitals, made orthogonal by Löwdin's method, and our own script averages over energy, so counts and shares are approximate.", "A shell's centre is the mean energy of the middle 80% of its filled states, over all its element's atoms, and its marks are the means around their 10% and 90% points. Its count includes its share of the bonds, so a formally empty shell has one too.", "What a shell has below the lowest energy that is counted, as in the 2s bands of N, O and F, is left out, so its count can be short.", "Energies are from the Fermi level, and states are counted down to −12 eV. A shell may have gaps between its marks, so its centre is a mean and needn't be a level. Weight in a distant band can pull a mark far out, and the centre too.", "The U lowers the filled states of the shell that it acts on and raises the empty ones, so these figures depend on its size.", "Densities of states are of both spins, and are converged to about 5%, except beside narrow peaks and in dips. Those at the Fermi level are averaged over about 0.1 eV, so beside a steep edge they take in its tail.", "The rest of the states lies in shells that aren't named, such as most elements' outer s, or in no orbital, as between the atoms. Most metals' empty p shells aren't projected on, so their neighbours' counts and shares take in part of that weight.", "The remaining notes are on the crystal's structure and ground state.", "r²SCAN+U can choose the wrong magnetic order, or give one to a crystal that really has none."], "caution": "The crystal's structure or ground state is in some doubt; see the notes after the results.", "structure": {"cell": {"a": 9.429, "b": 6.369, "c": 7.71, "beta": 114.12}, "sites": [["Mn", "2a", 0, 0, 0], ["Mn", "2b", 0, 0.0083, 0.5], ["Mn", "4c", 0.1557, 0.5004, 0.1572], ["Mn", "4c", 0.1716, 0.4689, 0.6714], ["O", "2a", 0, 0.3035, 0], ["O", "2a", 0, 0.6966, 0], ["O", "4c", 0.1803, 0.1803, 0.6782], ["F", "4c", 0.0625, 0.4808, 0.3778], ["F", "4c", 0.1016, 0.9883, 0.2993], ["F", "4c", 0.1763, 0.7809, 0.6754], ["F", "4c", 0.2285, 0.9917, 0.0392]], "relaxed_in": "r²SCAN+U (U = 1.7 eV on Mn)", "starting_structure": "a calculated one from the Materials Project"}, "values": {"filled_shells": {"Mn 3d": {"electrons_per_atom": 4.9, "centre_eV": -4.0, "lower_mark_eV": -6.9, "upper_mark_eV": -1.5}, "O 2p": {"electrons_per_atom": 5.1, "centre_eV": -3.86, "lower_mark_eV": -6.4, "upper_mark_eV": -1.5}, "F 2p": {"electrons_per_atom": 5.7, "centre_eV": -5.9, "lower_mark_eV": -7.4, "upper_mark_eV": -3.8}}, "states_at_the_fermi_level_per_eV_per_atom": 0.16, "mean_states_per_eV_per_atom_in_ranges_from_the_fermi_level": {"−1.5 to 0 eV": 0.24, "−0.3 to 0 eV": 0.13, "0 to 0.3 eV": 0.2, "0 to 1.5 eV": 0.15}, "shares_at_the_fermi_level_percent": {"Mn 3d": 56, "O 2p": 26, "F 2p": 11, "the rest": 7}, "states_at_the_fermi_level_per_eV_per_atom_of_its_element": {"Mn 3d": 0.27, "O 2p": 0.19, "F 2p": 0.04}}, "ground_state": {"method": "r²SCAN+U", "program": "our DFT code", "energy_above_hull_meV_per_atom": 49, "magnetic_order": "ferromagnetic", "kind_of_order_is_decided_in_this_method": false}, "notes_on_the_results": {"notes": ["Within 1.5 eV of the Fermi level the density of states, per eV and atom and averaged over about 0.1 eV, is highest (0.62) at −1.40 eV. It stays above half of that from −1.73 to −0.93 eV, which reaches beyond those 1.5 eV. Within 1.5 eV of the Fermi level it is lowest (0.016) at −0.65 eV.", "The remaining notes are on the crystal's structure and ground state.", "Another structure of this formula, one from the Materials Project in space group P4_2/mnm, lies 19 meV per atom below the crystal.", "The electrons with a U may settle in several states, and this is the lowest that a search found in this cell.", "The crystal comes out as a metal with its U, which suits insulators: a U favours moments, and an order of charges or orbitals that would open a gap can be missed."]}, "run_times": {"this_property": ["Our DFT code, r²SCAN+U single point with density of states (18 atoms, 245 k-points, 1,690-point k-mesh for the density of states, spin-polarised): 8.8 min on 16 vCPUs (Intel Xeon)."]}}